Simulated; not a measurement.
{"formula": "CdF2", "space_group": "Fm-3m", "property": "orbital make-up of the electronic states", "method": {"name": "r²SCAN, with Löwdin's projections of the states", "program": "our DFT code", "known_error": "In our tests on 61 crystals, our DFT code and VASP agreed within 0.05 eV on a centre and 1 point on a share nine times in ten, but another choice of orbitals often changes a share by 10 to 60% of itself, and typically moves a centre by 0.1 eV, or by 0.3 for an early metal's d and 0.7 for a metal's p."}, "notes": ["Our DFT code projects the states on free atoms' orbitals, made orthogonal by Löwdin's method, and our own script averages over energy, so counts and shares are approximate.", "A shell's centre is the mean energy of the middle 80% of its filled states, over all its element's atoms, and its marks are the means around their 10% and 90% points. Its count includes its share of the bonds, so a formally empty shell has one too.", "What a shell has below the lowest energy that is counted, as in the 2s bands of N, O and F, is left out, so its count can be short.", "In our tests against measurement (in arXiv:1505.05245 and arXiv:2007.11150), r²SCAN put the d states of Zn and Cd 1.6 to 3.2 eV too high.", "Energies are from the valence-band top, and states are counted down to −12 eV, or −17 for Cd 4d. A shell may have gaps between its marks, so its centre is a mean and needn't be a level. Weight in a distant band can pull a mark far out, and the centre too.", "The shares of the highest filled and the lowest empty state are means over any states that are degenerate with them. Those within 0.3 eV can differ, since a flatter band nearby can outweigh that state.", "The remaining notes are on the crystal's structure and ground state.", "The gap of a halide in r²SCAN is typically 25 to 35% too narrow, by our tests."], "caution": "Some of these results are doubtful; see the notes after them.", "structure": {"cell": {"a": 5.389}, "sites": [["Cd", "4a", 0, 0, 0], ["F", "8c", 0.25, 0.25, 0.25]], "relaxed_in": "r²SCAN", "starting_structure": "a measured one from the Crystallography Open Database"}, "values": {"filled_shells": {"Cd 4d": {"electrons_per_atom": 10.0, "centre_eV": -4.58, "lower_mark_eV": -5.3, "upper_mark_eV": -2.4}, "F 2p": {"electrons_per_atom": 5.8, "centre_eV": -1.63, "lower_mark_eV": -4.2, "upper_mark_eV": -0.3}}, "shares_within_0.3_eV_of_the_valence_band_top_percent": {"F 2p": 88, "Cd 4d": 12}, "shares_within_0.3_eV_of_the_conduction_band_bottom_percent": {"F 2p": 3, "the rest": 97}, "shares_of_the_highest_filled_state_percent": {"F 2p": 90, "Cd 4d": 10}, "shares_of_the_lowest_empty_state_percent": {"the rest": 100}}, "ground_state": {"method": "r²SCAN", "program": "our DFT code", "energy_above_hull_meV_per_atom": 0, "magnetic_order": "none"}, "notes_on_the_results": {"notes": ["The rest of the states lies in shells that aren't named, such as most elements' outer s, or in no orbital, as between the atoms. At the conduction-band bottom it is so large that the named shells are a poor description. Most metals' empty p shells aren't projected on, so their neighbours' counts and shares take in part of that weight.", "The remaining notes are on the crystal's structure and ground state.", "Only estimates put some other structures of this formula higher, so one may still be lower. They rest on stored DFT results in our DFT code's r²SCAN+rVV10 and VASP's r²SCAN+D4, shifted by a fit to the scale of our DFT code's r²SCAN. Only the shift depends on structures that a learned potential relaxed."]}, "run_times": {"this_property": ["Our DFT code, r²SCAN single point with density of states (3 atoms, 8×8×8 k-mesh, 18×18×18 k-mesh for the density of states): 10 s on 4 vCPUs (Intel Xeon)."]}}